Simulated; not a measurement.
{"formula": "GaAl4Sb5", "space_group": "Imm2", "property": "band gap under pressure", "method": {"name": "r²SCAN+rVV10, from cells of slightly less and more volume with the shape and atoms relaxed, at 0 K", "program": "dft", "known_error": "In our tests of r²SCAN on nine mostly stiff crystals without moments, the gap's dE/d ln V was on average 1.0 eV from the measured one and its dE/dP 7 meV per GPa, though a soft crystal's error per GPa can be many times that."}, "notes": ["The slopes leave out spin–orbit coupling, which can change them.", "The remaining notes are on the crystal's structure and ground state.", "The gap in r²SCAN+rVV10 is typically 20 to 30% too narrow, by our tests.", "With spin–orbit coupling a gap in r²SCAN+rVV10 is usually too narrow, so it needn't be nearer the real one than the gap without."], "caution": "Some of these results are doubtful; see the notes after them.", "values": {"gap_slope_with_pressure_meV_per_GPa": null, "gap_slope_with_log_volume_eV": null, "least_direct_gap_slope_with_log_volume_eV": null, "hydrostatic_bulk_modulus_GPa": 57.1}, "structure": {"cell": {"a": 4.352, "b": 21.729, "c": 6.143}, "sites": [["Ga", "2a", 0, 0, 0], ["Al", "4d", 0, 0.1996, 0.0008], ["Al", "4d", 0, 0.4004, 0.0003], ["Sb", "2b", 0, 0.5, 0.7474], ["Sb", "4d", 0, 0.0994, 0.7504], ["Sb", "4d", 0, 0.3, 0.7509]], "relaxed_in": "r²SCAN+rVV10", "starting_structure": "a calculated one from the Materials Project"}, "ground_state": {"method": "r²SCAN+rVV10", "program": "dft", "energy_above_hull_meV_per_atom": 2, "band_gap_eV": 1.27, "band_gap_with_spin_orbit_eV": 1.06, "magnetic_order": "none"}, "notes_on_the_results": {"notes": ["With 2% less and more volume (steps of 0.02 in ln V), and the shape and atoms relaxed, the pressure changes by +1.19 and −1.09 GPa, which is a bulk modulus of 57.1 GPa. Each 1% of volume changes a by 0.34%, b by 0.34% and c by 0.32%.", "The r²SCAN+rVV10 gap changes by −3 meV when squeezed and by −52 meV when stretched. Those make no single slope. The squeezed side alone gives a dE/d ln V of 0.15 eV and the stretched side −2.59, and neither counts as a result.", "The least direct gap changes by −23 meV when squeezed and by −76 meV when stretched. Those make no single slope. The squeezed side alone gives a dE/d ln V of 1.16 eV and the stretched side −3.81, and neither counts as a result."]}, "run_times": {"this_property": ["r²SCAN+rVV10 relaxation in a fixed cell, 6 runs (10 atoms, 200 k-points): from 14 s (1 step) to 35 s (3 steps) on 16 vCPUs (AMD EPYC), summing to 2.6 min.", "r²SCAN+rVV10 single point with band energies, 3 runs (10 atoms, 36 k-points): from 22 s (bands at 34 k-points) to 24 s (bands at 32 k-points) on 4 vCPUs (AMD EPYC), summing to 70 s.", "Together these used 46 vCPU-minutes."]}}